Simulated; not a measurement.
{"formula": "ErAu", "space_group": "Pm-3m", "property": "relaxed structure and ground state", "method": {"name": "r²SCAN+D4", "program": "our DFT code", "in_general": "The crystal is relaxed with density functional theory in our DFT code, a plane-wave PAW code, using r²SCAN+D4, with spin. That is r²SCAN, a meta-GGA functional, with the D4 correction for dispersion forces. DFT starts from a learned potential's guess (PET-MAD or PET-OMat) where that lies near the starting structure, and from the starting structure too where the guess goes far. A few collinear magnetic orders are tried wherever a moment survives, and the relaxation keeps the starting symmetry unless such an order lowers it. All this is at 0 K, for perfectly ordered crystals, without zero-point energy, spin–orbit coupling or a Hubbard U. D4 adds an attraction between pairs of atoms, whose strength goes by their elements, their numbers of neighbours and their estimated charges, and a term for triples. For many elements the pairs' strength can change abruptly with the number of neighbours, which put steps of up to 40 meV per atom in the energies of their measured crystals as we scaled the cells. Such steps turned up with Be, Na, Mg, K, Ca, Cr, Mn, Fe, Co, Ni, Rb, Sr, Tc, Ru, Pd, In, Sn, Cs, Ba, Eu, Re, Os, Tl and Pb, though seldom with some of them. Smaller ones, of up to about 7 meV per atom, also turned up with some of the other elements, most often Mo and W.", "caveats": ["Holding 4f in the core leaves false steps in formation energy. Beyond La's own error against measurement, our sesquioxides in plain r²SCAN are bound too weakly by 0.4 eV for each Pr, 0.25 for Nd and 0.1 for Sm, and too strongly by up to 0.1 for Tb to Er and 0.2 for Tm.", "The steps are smaller in alloys. The energy above competing phases mostly cancels these steps. A frozen 4f shell overstates the lanthanides' contraction. In our r²SCAN tests against measured cells, insulators' volumes were typically 2% too large with Pr or Nd and 1 to 2% too small with Dy to Tm, against 0.5% too large with Y, La or Lu.", "Our PAW files hold the 4f electrons of Er in the core, as those of a trivalent ion, so its 4f moments and levels are left out unless a method treats that shell by name."]}, "notes": ["Er is calculated as trivalent, with its 4f electrons held in the core, so their moment and levels are left out. Its PAW file is pslibrary's, regenerated by Quantum ESPRESSO 7.5's atomic code with an added f projector that was set by agreement with VASP.", "Holding 4f in the core leaves false steps in formation energy. Beyond La's own error against measurement, our sesquioxides in plain r²SCAN are bound too weakly by 0.4 eV for each Pr, 0.25 for Nd and 0.1 for Sm, and too strongly by up to 0.1 for Tb to Er and 0.2 for Tm. Gd's and Lu's, with 4f in the valence, are 0.15 and 0.2 too weak on that scale. The steps are smaller in alloys. The energy above competing phases mostly cancels these steps. A frozen 4f shell overstates the lanthanides' contraction. In our r²SCAN tests against measured cells, insulators' volumes were typically 2% too large with Pr or Nd and 1 to 2% too small with Dy to Tm, against 0.5% too large with Y, La or Lu."], "values": {"volume_Å3_per_atom": 21.9, "density_g_per_cm3": 13.81, "band_gap_eV": 0.0, "magnetic_order_without_4f_moments": "none"}, "structure": {"cell": {"a": 3.525}, "sites": [["Er", "1a", 0, 0, 0], ["Au", "1b", 0.5, 0.5, 0.5]], "relaxed_in": "r²SCAN+D4", "starting_structure": "a measured one from the Crystallography Open Database", "before_relaxation": {"space_group": "Pm-3m", "cell": {"a": 3.535}, "sites": [["Er", "1a", 0, 0, 0], ["Au", "1b", 0.5, 0.5, 0.5]]}}, "measured": ["Measured at an unlisted temperature: a = 3.535 Å (McMasters et al., Journal of the Less Common Metals, 1971; COD 1510124). The relaxed volume is 0.8% smaller."], "notes_on_the_results": {"notes": ["Relaxed ErAu: space group Pm-3m, 2 atoms in the primitive cell, 21.90 Å³ per atom, 13.81 g/cm³", "Neighbours: Er has 8 Au at 3.05 Å and 6 Er at 3.52 Å. Au has 8 Er at 3.05 Å and 6 Au at 3.52 Å.", "Formation energy: −0.963 eV per atom, from hcp Er (space group P6_3/mmc; taken without spin, though weak 5d moments would lower it by about 20 meV per atom) and fcc Au (space group Fm-3m).", "Magnetism: no moments. No lower state came from starting with parallel spins. Er's 4f moment is left out, since its 4f electrons are held in the core.", "Band gap (r²SCAN+D4): none, so it is a metal. The density of states at the Fermi level, averaged over about 0.1 eV, is 0.46 per eV per atom."]}, "run_times": {"this_calculation": ["Our DFT code, r²SCAN+D4 single point, 4 runs (2 atoms): from 2 s (1,372 k-points, light settings) to 5 s (1,372 k-points, spin-polarised, light settings) on 4 vCPUs (AMD EPYC), summing to 13 s.", "Our DFT code, r²SCAN+D4 relaxation, 2 runs (2 atoms): 10 s (2,048 k-points, 5 steps) and 14 s (5,324 k-points, 4 steps) on 4 vCPUs (AMD EPYC).", "Our DFT code, r²SCAN+D4 single point with band energies (2 atoms, 11×11×11 k-mesh, bands at 176 k-points): 4 s on 4 vCPUs (AMD EPYC).", "Together these used 2.7 vCPU-minutes."]}}